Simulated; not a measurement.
{"formula": "LiBrO4·H2O", "space_group": "C2/c", "property": "large polarons", "method": {"name": "r²SCAN, by Fröhlich's model and Feynman's solution of it, from the band masses, the Born charges and the vibrations at Γ", "program": "dft", "known_error": "In our tests on six simple semiconductors and halides, the electrons' coupling lay within 20% of the value that follows from measurements in five (listed by Devreese, arXiv:cond-mat/0004497) and was half of it in CuCl (whose measured phonon we took from memory), and holes, edges of d or f bands and compounds of Pb, Bi or Po weren't tested."}, "notes": ["Spin–orbit coupling is left out. Where an edge is made of the levels of Br, other than s levels, it can change that carrier's mass severalfold, and the other values change with the mass.", "Masses are in electron masses, at the polar phonons' energy from each band edge, and α is the Fröhlich coupling. The model leaves out short-range forces, which can trap a carrier whatever its α.", "Here k is in the reciprocal vectors of the cell that is given.", "The remaining notes are on the crystal's structure and ground state.", "The gap in r²SCAN is typically 20 to 30% too narrow, by our tests."], "caution": "The crystal's structure or ground state is in some doubt; see the notes after the results.", "structure": {"cell": {"a": 14.497, "b": 5.511, "c": 10.567, "beta": 111.68}, "sites": [["Li", "4c", 0.25, 0.25, 0], ["Li", "4e", 0, 0.5739, 0.25], ["H", "8f", 0.096, 0.4417, 1.0119], ["H", "8f", 0.1413, 0.3743, 0.441], ["Br", "8f", 0.1312, 0.058, 0.2123], ["O", "8f", 0.0634, 0.179, 0.6521], ["O", "8f", 0.0645, 0.3008, 0.158], ["O", "8f", 0.1209, 0.4572, 0.9386], ["O", "8f", 0.1715, 0.0557, 0.3779], ["O", "8f", 0.2239, 0.0621, 0.1619]], "relaxed_in": "r²SCAN", "starting_structure": "a measured one from the Crystallography Open Database"}, "values": {"electron_frohlich_coupling": 3.27, "electron_polaron_binding_meV": 212, "electron_polaron_mass_m_e": 1.8, "hole_frohlich_coupling": null, "hole_polaron_binding_meV": null, "hole_polaron_mass_m_e": null, "mean_longitudinal_polar_phonon_meV": 62}, "ground_state": {"method": "r²SCAN", "program": "dft", "energy_above_hull_meV_per_atom": 171, "magnetic_order": "none"}, "notes_on_the_results": {"notes": ["ε∞ is 2.51 and ε₀ is 5.85, and 1/ε∞ − 1/ε₀, as a mean over directions, is 0.228. The longitudinal polar modes that screen most lie between 32 and 115 meV. One mean stands for them only roughly.", "Electrons, at Γ: the conductivity mass is 0.90, and α uses ⟨√m⟩² = 0.87. Summed over the polar modes, α is 3.27, and with a mean phonon of 62 meV the length √(ħ/2mω) is 8.4 Å. The polaron is bound by 212 meV, and its mass is 1.8.", "Holes, at a point near k = (0.33, 0, −0.5): by our interpolation, one of their bands is flat, or curves the other way, in some direction, so no mass is given, and the model isn't applied.", "Each band within 0.12 eV of an edge is calculated out to 0.4 Å⁻¹ from it, and interpolated smoothly between the calculated directions. The conductivity mass is from the carriers' mean squared speed in those bands, by Boltzmann's weights. Their kT is set to two fifths of the phonons' energy, so that a parabolic band's current would be carried at that energy.", "For the coupling and the range of masses, a band is taken as a parabola in each direction, which understates α and the polaron's mass where it flattens further out. Where it doesn't reach the phonons' energy, the parabola is fitted where it comes nearest to that, and is rough. In the coupling, a split-off band counts by its Boltzmann factor at 300 K, or is left out if it's over 0.04 eV away and flat in some direction. A polaron's mass is the conductivity mass times the factor that Feynman's whole solution gives for the ellipsoid that best fits its band.", "The remaining notes are on the crystal's structure and ground state.", "Learned potentials relaxed some other structures of this formula and put them higher, and DFT didn't calculate them, so one may still be lower."]}, "run_times": {"this_property": ["r²SCAN DFPT Γ-point phonons, permittivity and Born charges with their ground state (36 atoms, 30 k-points, further k-points of its own for the field's response): 85 s on 16 vCPUs (Intel Xeon).", "r²SCAN single point with band energies, 2 runs (36 atoms, 30 k-points): 25 s (bands at 105 k-points) and 50 s (bands at 197 k-points) on 16 vCPUs (Intel Xeon).", "r²SCAN single point with band energies (36 atoms, 30 k-points, bands at 1 k-point): 22 s on 4 vCPUs (Intel Xeon).", "r²SCAN single point with band energies (36 atoms, 30 k-points, bands at 197 k-points): 31 s on 16 vCPUs (Intel Xeon).", "Together these used 52 vCPU-minutes."]}}